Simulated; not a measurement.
{"formula": "Bi2Se", "space_group": "P-3m1", "property": "relaxed structure and formation energy", "method": {"name": "r²SCAN+rVV10", "program": "our DFT code", "known_error": "On layered crystals in our tests, it missed measured formation enthalpies by 0.08 eV per atom and volumes by 1.9% on average. Its competing phases and elements may have used any of our builds. Put on one zero, their energies agreed within 0.13 meV per atom in nine of ten, but about one magnetic run in fifty ended in another state."}, "notes": ["A learned potential took the relaxation's first steps, and DFT finished it. No distortion of lower symmetry was looked for, except any that an order of spins or orbitals brings, so the crystal may be unstable against one.", "The hull is built from a list of measured and predicted phases of these elements, in the same method. Most of those were relaxed by a learned potential and then loosely by DFT, which in a few left the potential's cell as it was.", "Without spin–orbit coupling, which lowers free atoms of Tl, Pb, Bi and Po, the cohesive energy is too high.", "The states at the Fermi level are averaged over about 0.1 eV.", "A label such as Bi1 counts that element's sites, in the structure's order.", "The formation energy is relative to rhombohedral Bi and trigonal Se."], "caution": "Some of these results are doubtful; see the notes after them.", "values": {"formation_energy_eV_per_atom": -0.186, "energy_above_hull_meV_per_atom": 58, "cohesive_energy_eV_per_atom": 2.78, "band_gap_eV": 0.0, "states_at_fermi_level_per_eV_per_atom": 0.47, "unenhanced_sommerfeld_coefficient_mJ_per_K2_per_mol_of_atoms": 1.11, "density_g_per_cm3": 8.87, "volume_Å3_per_atom": 31.0, "magnetic_order": "none", "formation_energy_with_spin_orbit_eV_per_atom": -0.166, "band_gap_with_spin_orbit_eV": 0.0, "states_at_fermi_level_with_spin_orbit_per_eV_per_atom": 0.41, "dimensions_of_bonding": 2, "is_polar": false, "nearest_neighbours_Å": {"Bi–Se": 2.94, "Bi–Bi": 3.04}, "neighbours": {"Bi1": "3 Bi at 3.05 Å and 3 Se at 3.30 Å", "Bi2": "6 Bi (3 at 3.05 and 3 at 3.57 Å) [octahedron, uneven bonds, angles 73 to 100°]", "Bi3": "6 Se (3 at 2.94 and 3 at 2.98 Å) [BiSe₆ octahedron]", "Bi4": "3 Bi at 3.04 Å and 3 Se at 3.44 Å", "Se1": "6 Bi (3 at 2.94 and 3 at 3.44 Å)", "Se2": "6 Bi (3 at 2.98 and 3 at 3.30 Å)"}, "lowest_mixture_of_other_formulas": [{"formula": "Bi2Se3", "space_group": "R-3m", "share_of_atoms": 0.556, "formation_energy_eV_per_atom": -0.439, "structure_is_from": "the Materials Project"}, {"formula": "Bi", "share_of_atoms": 0.444}], "energy_above_that_mixture_meV_per_atom": 58}, "structure": {"cell": {"a": 4.219, "c": 24.126}, "sites": [["Bi", "2c", 0, 0, 0.1301], ["Bi", "2d", "1/3", "2/3", 0.054], ["Bi", "2d", "1/3", "2/3", 0.2937], ["Bi", "2d", "1/3", "2/3", 0.5378], ["Se", "2c", 0, 0, 0.3616], ["Se", "2d", "1/3", "2/3", 0.7774]], "relaxed_in": "r²SCAN+rVV10", "before_relaxation": {"source": "a calculated one from the Materials Project", "space_group": "P-3m1", "cell": {"a": 4.246, "c": 24.329}, "sites": [["Bi", "2c", 0, 0, 0.1308], ["Bi", "2d", "1/3", "2/3", 0.055], ["Bi", "2d", "1/3", "2/3", 0.295], ["Bi", "2d", "1/3", "2/3", 0.5377], ["Se", "2c", 0, 0, 0.3626], ["Se", "2d", "1/3", "2/3", 0.775]]}}, "notes_on_the_results": {"notes": ["The values with spin–orbit coupling rest on a further run, with no atom moved. All the others leave it out. In our tests on six compounds, our DFT code and VASP differed by 0.01 eV per atom on average in the coupling's effect on the formation energy. The coupling's change in the states at the Fermi level is only rough, above all near a band's edge, since its tetrahedra aren't corrected for the bands' curvature.", "In a separate calculation of its elastic constants at 0 K, a strain lowered the structure's energy, so it came out mechanically unstable. These values are for it undistorted.", "Through their 3 Se, Bi1 and Bi4 each share edges with 3 Bi, and corners with 9 Bi (Bi–Se–Bi 76 to 173°). Through its 6 Se, Bi3 shares edges with 12 Bi, and corners with 6 Bi (Bi–Se–Bi 169 to 173°).", "The strongest bonds, judged by their lengths, form layers, and the shortest contact between those is Bi–Bi at 3.57 Å.", "Learned potentials relaxed some other structures of this formula and put them higher, and DFT didn't calculate them, so one may still be lower.", "No moments survive from a start with parallel spins."]}, "run_times": {"relaxation_and_ground_state": ["The learned potential PET-MAD, first guess at the structure, which DFT may not use (12 atoms): 10 s on 4 vCPUs (Intel Xeon).", "Our DFT code, r²SCAN+rVV10 single point, 3 runs (12 atoms): from 12 s (144 k-points, light settings) to 25 s (27 k-points, spin-polarised) on 4 vCPUs, summing to 50 s.", "Our DFT code, r²SCAN+rVV10 relaxation, 2 runs (12 atoms): 58 s (144 k-points, 8 steps) and 87 s (288 k-points, 4 steps) on 4 vCPUs (Intel Xeon).", "Our DFT code, r²SCAN+rVV10 single point with band energies (12 atoms, 200 k-points, bands at 100 k-points): 57 s on 4 vCPUs (Intel Xeon Platinum 8488C).", "Our DFT code, r²SCAN+rVV10 single point with density of states (12 atoms, 98 k-points, 784-point k-mesh for the density of states): 21 s on 4 vCPUs (AMD EPYC 9R45).", "Our DFT code, r²SCAN+rVV10+SOC single point with density of states (12 atoms, 98 k-points, 784-point k-mesh for the density of states): 50 s on 16 vCPUs (AMD EPYC).", "Together these used 32 vCPU-minutes."]}}